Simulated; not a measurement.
{"formula": "Mg4As2O", "space_group": "I4/mmm", "property": "lattice thermal conductivity", "of": {"temperature_K": 600}, "method": {"name": "the phonons' Boltzmann equation with three-phonon, four-phonon and isotope scattering, and wave-like tunnelling between branches, on forces from r²SCAN", "program": "The DFT code, phono3py 4.13 and FourPhonon 1.3, with our own scripts for the force constants", "known_error": "In our tests near 300 K, some in PBEsol, crystals that were too anharmonic for this method or had imaginary modes came out at 0.3 to 4 times the measured value."}, "notes": ["The crystal is taken as perfectly ordered, and any mixing of its elements on one kind of site, as in a solid solution, would usually lower the conductivity, and greatly if their masses differ widely.", "An element's sites are numbered in the order in which the structure lists them.", "Wavevectors q are in the reciprocal axes of the conventional cell.", "The remaining notes are on the crystal's structure and ground state.", "The gap in r²SCAN is typically 20 to 30% too narrow, by our tests."], "caution": "Some of these results are doubtful; see the notes after them.", "values": {"conductivity_W_per_m_K": null}, "structure": {"cell": {"a": 4.089, "c": 13.769}, "sites": [["Mg", "4c", 0, 0.5, 0], ["Mg", "4e", 0, 0, 0.168], ["As", "4e", 0, 0, 0.3602], ["O", "2a", 0, 0, 0]], "relaxed_in": "r²SCAN", "starting_structure": "a guess, made by putting other elements into another crystal's structure, and relaxing or resizing it with learned potentials"}, "ground_state": {"method": "r²SCAN", "program": "dft", "energy_above_hull_meV_per_atom": 88, "magnetic_order": "none"}, "notes_on_the_results": {"notes": ["The conductivity isn't settled, since at 600 K the calculated widths of its phonons are on average 28.0% of their frequencies, counting none as over 100%, and we trust this perturbation theory only up to 8%. Without four-phonon scattering, whose calculated rates are unsure once they are so high, the mean width would be 11.7%. The fitted force constants give no imaginary phonon.", "The solution itself came to 1.40 W/(m K), as a mean over directions. That and the figures below may be far off, and count as no values. In our tests, crystals that were too anharmonic mostly came out at 0.4 to 0.9 times their measured conductivities, but CuI at 4 times. The force constants were fitted to the forces in 98 randomly displaced supercells, with Born charges found by perturbation theory with r²SCAN.", "By direction, the solution came to 1.51 W/(m K) in the plane of a and b, and 1.17 along c.", "The heat capacity is 2.44 MJ/(m³ K). In displacements as large as classical thermal motion's, the cubic forces are 23% of the harmonic ones. The strongest bonds set that figure, which says little of a loosely held atom. Over all the modes, most of which carry little heat, the phonons' widths are on average 28.0% of their frequencies, and would be 11.7% without four-phonon scattering. Four-phonon collisions make 31% of the scattering of those that carry the heat.", "Half of the heat is carried by phonons below 66 cm⁻¹, and nine tenths below 349, in a spectrum that reaches 557. Half is carried by free paths of over 6.0 nm, in modes that hold 0.61% of the heat capacity. Half is carried by phonons that are faster than 3.4 km/s, and half by those that live longer than 1.8 ps. These medians follow whichever modes still carry the heat, so more scattering can raise them.", "By frequency, in steps of 50 cm⁻¹ from zero, the shares of the heat are 34, 29, 8, 6, 3, 3, 7, 4 and 3%, with 3% above 450. By branch, counted from the lowest at each wavevector, the first 6 carry 18, 31, 16, 2, 1 and 1%, and the other 15 together 30%.", "These are the 8 modes with the largest shares of the heat on this mesh of 1,690 wavevectors, each with its number of equivalent wavevectors, its frequency, speed and lifetime, and their joint share: branch 1 at q = (1/13, 0, 0), ×4, 23 cm⁻¹, 3.7 km/s, 21 ps, 5.3%; branch 3 at q = (1/13, 0, 1/5), ×8, 50 cm⁻¹, 6.2 km/s, 4.5 ps, 5.0%; branch 3 at q = (1/13, 0, 0), ×4, 40 cm⁻¹, 6.3 km/s, 5.8 ps, 4.2%; branch 1 at q = (0, 0, 1/5), ×2, 18 cm⁻¹, 3.6 km/s, 45 ps, 3.8%; branch 2 at q = (0, 0, 1/5), ×2, 18 cm⁻¹, 3.6 km/s, 45 ps, 3.8%; branch 2 at q = (1/13, 1/13, 1/5), ×8, 41 cm⁻¹, 3.9 km/s, 8.7 ps, 3.5%; branch 2 at q = (2/13, 1/13, 1/5), ×16, 57 cm⁻¹, 3.5 km/s, 3.8 ps, 2.0%; branch 2 at q = (1/13, 1/13, 2/5), ×8, 51 cm⁻¹, 3.6 km/s, 6.9 ps, 2.0%. The modes nearest Γ also stand for the longer waves that the mesh misses, so their shares, and those of the lowest frequencies, depend on the mesh. The four-phonon rates are sampled at random, so the lifetime and share of a mode that is scattered mostly that way can be far off.", "It would be 62% higher without four-phonon scattering, the same with one isotope of each element, and the same by relaxation times. The rise without four-phonon scattering is more than those collisions' share suggests, partly since it rests on modes with little other scattering, which are sampled coarsely. Tunnelling between modes gives 33% of it, or 0.46 W/(m K), which is left out of the shares of the heat above. Our own correction for the longest sound waves, which phono3py's mesh samples poorly, gives 8% of the conductivity. In grains of 100 nm, whose walls scatter every phonon, it is 1.24 W/(m K), or 89% as much. That includes 0.46 W/(m K) of tunnelling, which was calculated again with the walls' scattering added to the modes' widths. Of the heat in those grains, tunnelling aside, half is carried below 83 cm⁻¹ and nine tenths below 368, and the lowest three branches carry 59%. With tunnelling, the conductivity within such a grain is 1.38 W/(m K) along a, 1.38 along b and 0.97 along c. Tunnelling isn't calculated again for the mean values without four-phonon scattering and with one isotope of each element, but is held at 0.46 W/(m K).", "By the fitted force constants, the lowest optical mode at Γ is 125 cm⁻¹, moving the atoms mostly perpendicular to c, with 77% of its kinetic energy on As and 23% on Mg (23% on Mg2); and the lowest mode of the waves that double the cell, at the zone-boundary point q = (0, 0, 1), is 69 cm⁻¹, moving the atoms mostly perpendicular to c, with 57% of its kinetic energy on As and 37% on Mg (24% on Mg1 and 13% on Mg2). A mode can be low because its atoms are heavy, so these shares needn't show which atom is held most loosely.", "At 600 K its phonons are strongly damped. Heat then also shifts their frequencies, which is left out, and can change the value by a third or more.", "A separate calculation of its harmonic spectrum, by frozen waves, found no imaginary mode at its own wavevectors."]}, "run_times": {"this_property": ["Drawing of randomly displaced supercells: 1 s on 4 vCPUs (AMD EPYC).", "r²SCAN single point, 98 runs: from 9 s (21 atoms, 16 k-points) to 48 s (35 atoms, 12 k-points) on 4 vCPUs, summing to 42 min.", "r²SCAN single point, 4 runs (35 atoms): from 10 s to 14 s (both of those: 3×3×3 k-mesh) on 16 vCPUs (AMD EPYC), summing to 44 s.", "r²SCAN DFPT permittivity and Born charges with their ground state (7 atoms, 147 k-points, 588-point k-mesh for the density and further k-points of its own for the field's response): 83 s on 4 vCPUs (Intel Xeon).", "phono3py and FourPhonon, phonon Boltzmann transport with three-phonon scattering and randomly sampled four-phonon processes, after a fit of force constants to given forces (7 atoms, 1,690 three-phonon q-points): 5.3 min on 16 vCPUs (AMD EPYC).", "Together these used 4.5 vCPU-hours."]}}